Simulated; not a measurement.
{"formula": "Sr2RhF7", "space_group": "P2_1/c", "property": "refractive index and optical absorption", "method": {"name": "r²SCAN by independent particles, moved to HSE06's gap, without excitons, local fields, phonons or spin–orbit coupling", "program": "dft", "known_error": "In our tests on 54 crystals with direct gaps over 1.2 eV, it missed the refractive index measured below the gap by 3% on average, while Abbe numbers were about a quarter too high, and absorption near the edge was often only half the measured."}, "notes": ["If this gap lies between the filled and the empty d levels of Rh, excitations within that shell can absorb light far below it.", "The onsets share the error of HSE06's gap. In our tests on 13 compounds of Ru, Rh or Os without moments, to which it gave under 2.3 eV, HSE06's gap was always wider than the measured one, by 0.35 eV on average.", "Coordinates of k are in the reciprocal axes of the conventional cell.", "The remaining notes are on the crystal's structure and ground state.", "In our tests on compounds of Rh, Ir, Pd, Pt or Au with oxygen or a halogen, the gap in r²SCAN was typically 30 to 50% narrower than HSE06's, which may itself be too wide."], "caution": "Some of these results are doubtful; see the notes after them.", "structure": {"cell": {"a": 5.513, "b": 11.676, "c": 8.63, "beta": 90.76}, "sites": [["Sr", "4e", 0.2259, 0.0595, 0.1542], ["Sr", "4e", 0.2328, 0.7078, 0.054], ["Rh", "4e", 0.3121, 0.1327, 0.6796], ["F", "4e", 0.0128, 0.227, 0.7132], ["F", "4e", 0.1043, 0.6054, 0.5114], ["F", "4e", 0.1334, 0.5149, 0.1762], ["F", "4e", 0.2367, 0.1642, 0.4585], ["F", "4e", 0.3851, 0.5543, 0.8734], ["F", "4e", 0.4189, 0.1017, 0.8966], ["F", "4e", 0.4864, 0.7243, 0.313]], "relaxed_in": "r²SCAN", "starting_structure": "a calculated one from the Materials Project"}, "values": {"refractive_index_at_long_wavelengths": 1.59, "electronic_permittivity": 2.51, "refractive_index_at_589_nm": 1.6, "refractive_index_at_589_nm_by_polarisation": {"at 42° from c": 1.59, "along b": 1.6, "at 43° from a": 1.61}, "birefringence_at_long_wavelengths": 0.024, "birefringence_at_589_nm": 0.026, "abbe_number": 62, "onset_of_direct_absorption_at_1_per_μm_eV": 4.64, "onset_above_band_gap_eV": 0.11, "onset_of_direct_absorption_at_10_per_μm_eV": 7.54, "direct_absorption_at_589_nm_per_μm": 0, "efficiency_of_an_ideal_solar_cell_0.5_μm_thick_by_direct_absorption_percent": 0.0}, "ground_state": {"method": "r²SCAN", "program": "dft", "energy_above_hull_meV_per_atom": 0, "magnetic_order": "none"}, "notes_on_the_results": {"notes": ["Every transition is moved up by 1.90 eV, which makes the least direct gap 4.53 eV, as in HSE06. That is also its band gap.", "The transition across r²SCAN's least direct gap, at the zone-boundary point k = (0.5, 0, 0), is weak: its Kane energy 2|p|²/m is 0.01 eV, as a mean over polarisations. Several states lie at each end, and the Kane energy is summed over those at one end. No transition at that point up to 3.0 eV higher has a mean Kane energy of 1 eV.", "Some polarisation reaches 1 per μm at 4.62 eV, and at 4.70 eV all of them do, a spread of 0.08 eV. The first polarisation lies along b and the last at 33° from a, 90° apart.", "Up to 12 eV, the mean ε₂, smoothed, has peaks of 0.17 at 4.8 eV, 3.2 at 8.3 eV and 4.6 at 9.3 eV.", "Spin–orbit coupling, which is left out, narrows the band gap by 0.08 eV, and may move the onsets by as much."]}, "run_times": {"this_property": ["HSE06 single point with band energies (40 atoms, 16 k-points, bands at 5 k-points): 35 s on 32 vCPUs (AMD EPYC).", "r²SCAN single point with independent-particle optics, 2 runs (40 atoms, 36 k-points): 27 s (1 k-point for the optics, 123 empty bands) and 8.6 min (179 empty bands) on 16 vCPUs (AMD EPYC).", "Together these used 2.7 vCPU-hours."]}}